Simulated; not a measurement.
{"formula": "V7Ga", "space_group": "I4/mmm", "property": "Bader charges", "method": {"name": "r²SCAN, with Bader's analysis of the density", "program": "our DFT code", "known_error": "In our tests on over 100 crystals, our DFT code's and VASP's mean charges of an element differed by 0.01 e in the median, and by about 0.3 e at most, in perchlorates, where our DFT code's match a calculation with all the electrons."}, "notes": ["Sites are numbered by element in the order of the structure's list, and are given only where an element's atoms differ by 0.05 e or more.", "A Bader charge is not an oxidation state: in a salt it's usually smaller, and in an alloy it also counts how the atoms share the space.", "Our own script averages the atoms' charges, and gives any maximum of the density on a bond between two like atoms of a non-metal or metalloid to those atoms.", "Electrons between the atoms, as in an electride, count as an atom's unless the density has a maximum there.", "The remaining notes are on the crystal's structure and ground state.", "r²SCAN can give a metal moments that are too large, or that the real one lacks, and can choose the wrong order."], "values": {"mean_charges_e": {"V": 0.15, "Ga": -1.07}, "charges_of_unlike_sites_e": {"V1": 0.19, "V2": 0.06, "V3": 0.19}, "mean_basin_volumes_Å3": {"V": 13.1, "Ga": 17.8}}, "structure": {"cell": {"a": 4.246, "c": 12.129}, "sites": [["V", "2a", 0, 0, 0], ["V", "4e", 0, 0, 0.2471], ["V", "8g", 0, 0.5, 0.1309], ["Ga", "2b", 0, 0, 0.5]], "relaxed_in": "r²SCAN", "starting_structure": "a calculated one from the Alexandria database"}, "ground_state": {"method": "r²SCAN", "program": "our DFT code", "energy_above_hull_meV_per_atom": 40, "magnetic_order": "antiferromagnetic"}, "notes_on_the_results": {"notes": ["The remaining notes are on the crystal's structure and ground state.", "The crystal lies 40 meV per atom above another structure of this formula, one from our own calculations in space group F4_132."]}, "run_times": {"this_property": ["Our DFT code, r²SCAN single point with Bader charges (8 atoms, 784 k-points, spin-polarised): 44 s on 16 vCPUs (AMD EPYC)."]}}